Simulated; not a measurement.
{"formula": "Sr(OH)F", "space_group": "Pmn2_1", "property": "refractive index and optical absorption", "method": {"name": "r²SCAN by independent particles, moved to HSE06's gap, without excitons, local fields, phonons or spin–orbit coupling", "program": "dft", "known_error": "In our tests on 54 crystals with direct gaps over 1.2 eV, it missed the refractive index measured below the gap by 3% on average, while Abbe numbers were about a quarter too high, and absorption near the edge was often only half the measured."}, "notes": ["The onsets share the error of HSE06's gap. In our tests on 19 crystals other than halides to which it gave over 6 eV, HSE06 missed the measured gap, mostly an edge of absorption, by 0.65 eV on average, and was usually too narrow.", "The remaining notes are on the crystal's structure and ground state.", "The gap in r²SCAN is typically 20 to 30% too narrow, by our tests."], "structure": {"cell": {"a": 3.832, "b": 5.914, "c": 5.142}, "sites": [["Sr", "2a", 0, 0.247, 0], ["O", "2a", 0, 0.8696, 0.2166], ["H", "2a", 0, 0.7764, 0.0614], ["F", "2a", 0, 0.6046, 0.7523]], "relaxed_in": "r²SCAN", "starting_structure": "a calculated one, made by putting other elements into a structure from the Materials Project or the Crystallography Open Database and relaxing it with the learned potential PET-OMat"}, "values": {"refractive_index_at_long_wavelengths": 1.5, "electronic_permittivity": 2.25, "refractive_index_at_589_nm": 1.51, "refractive_index_at_589_nm_by_polarisation": {"along a": 1.52, "along b": 1.51, "along c": 1.51}, "birefringence_at_long_wavelengths": 0.011, "birefringence_at_589_nm": 0.013, "abbe_number": 71, "onset_of_direct_absorption_at_1_per_μm_eV": 6.5, "onset_above_band_gap_eV": 0.05, "onset_of_direct_absorption_at_10_per_μm_eV": 8.31, "direct_absorption_at_589_nm_per_μm": 0, "efficiency_of_an_ideal_solar_cell_0.5_μm_thick_by_direct_absorption_percent": 0.0}, "ground_state": {"method": "r²SCAN", "program": "dft", "energy_above_hull_meV_per_atom": 41, "magnetic_order": "none"}, "notes_on_the_results": {"notes": ["Every transition is moved up by 1.18 eV, which makes the least direct gap 6.45 eV, as in HSE06. That is also its band gap.", "The transition across r²SCAN's least direct gap, at Γ, is allowed: its Kane energy 2|p|²/m is 1.56 eV, as a mean over polarisations (4.7 along a, 0.00 along b and 0.00 along c).", "Some polarisation reaches 1 per μm at 6.45 eV, and at 6.80 eV all of them do, a spread of 0.35 eV. By axis, it is first reached at 6.45 eV along a, 6.66 eV along b and 6.80 eV along c.", "Up to 13 eV, the mean ε₂, smoothed by 0.1 eV, has peaks of 2.3 at 9.4 eV and 2.4 at 12.6 eV."]}, "run_times": {"this_property": ["HSE06 single point with band energies (8 atoms, 54 k-points, bands at 7 k-points): 9 s on 16 vCPUs (AMD EPYC).", "r²SCAN single point with independent-particle optics (8 atoms, 144 k-points, 72-point k-mesh for the optics, 60 bands, k·p interpolation between the k-points): 24 s on 4 vCPUs (Intel Xeon).", "r²SCAN single point with independent-particle optics (8 atoms, 144 k-points, 1 k-point for the optics, 27 empty bands): 12 s on 4 vCPUs (Intel Xeon).", "Together these used 4.8 vCPU-minutes."]}}